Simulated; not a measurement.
{"formula": "LiTi3Se6", "space_group": "P-3m1", "property": "electron–phonon coupling and superconductivity", "method": {"name": "An attempt at harmonic phonons and their coupling to the electrons by linear response in r²SCAN, without spin–orbit coupling", "program": "dft", "known_error": "In our tests, several metals that have been made had an imaginary phonon in PBEsol, and of the 48 that didn't, three had one in r²SCAN."}, "notes": ["The run wasn't on the structure given, but on the one to which it relaxes again in r²SCAN without dispersion forces or moments.", "The remaining notes are on the crystal's structure and ground state.", "Without a U, r²SCAN+rVV10 can turn an insulating sulfide or selenide with moments into a metal, as r²SCAN did GaV₄S₈ in our tests, though most such metals had no gap in HSE06 either."], "caution": "The crystal's structure or ground state is in some doubt; see the notes after the results.", "values": {"electron_phonon_coupling_lambda": null, "superconducting_temperature_K": null}, "structure": {"cell": {"a": 3.578, "c": 18.547}, "sites": [["Li", "1a", 0, 0, 0], ["Ti", "1b", 0, 0, 0.5], ["Ti", "2c", 0, 0, 0.1768], ["Se", "2d", "1/3", "2/3", 0.0911], ["Se", "2d", "1/3", "2/3", 0.4187], ["Se", "2d", "1/3", "2/3", 0.7439]], "relaxed_in": "r²SCAN+rVV10", "starting_structure": "a calculated one from the Materials Project"}, "ground_state": {"method": "r²SCAN+rVV10", "program": "dft", "energy_above_hull_meV_per_atom": 14, "magnetic_order": "ferromagnetic", "kind_of_order_is_decided_in_this_method": false}, "notes_on_the_results": {"notes": ["No value is given. The ground state has moments, which a run in PBEsol didn't keep, and this calculation is of the crystal without them.", "In r²SCAN it has an imaginary harmonic phonon, of 3.0i meV at q = (0.5, 0, 0) in the reciprocal axes of the cell that is given. The crystal may distort, or be held by its atoms' own motion, or the functional may be wrong. A mode this small can also come from too few k-points. In that phonon, Ti has 85% of the atoms' mean square displacement and Se 15%. That displacement is 100% in the plane of a and b. Of the mean square motion between Ti and its nearest neighbours (Se), 43% is along the bonds and the rest across them.", "The remaining notes are on the crystal's structure and ground state.", "The crystal's relaxation moved far from the starting structure.", "The crystal lies 14 meV per atom above another structure of this formula, one built by analogy with a form of MnTi₃Se₆, in space group R-3.", "The magnetic order is undecided, since the lowest states are too close to rank with confidence. DFT often gives a metal weak moments that the real one lacks, so this one's may not be real."]}, "run_times": {"this_property": ["r²SCAN single point (10 atoms, 98 k-points): 11 s on 4 vCPUs (Intel Xeon).", "r²SCAN relaxation, 2 runs (10 atoms): 12 s (225 k-points, 6 steps) and 12 s (450 k-points, 2 steps) on 16 vCPUs (Intel Xeon).", "r²SCAN DFPT electron–phonon coupling with its ground state, Boltzmann resistivity and Eliashberg equations, stopped early after an imaginary phonon (10 atoms, 128 k-points, 16-point q-mesh): 4.4 min on 60 vCPUs (Intel Xeon).", "Together these used 4.5 vCPU-hours."]}}